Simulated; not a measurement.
{"formula": "Ti2PdZn8", "space_group": "C2/m", "property": "relaxed structure and formation energy", "method": {"name": "r²SCAN", "program": "dft", "known_error": "On alloys and other crystals with few anions or none in our tests, it missed measured formation enthalpies by 0.05 eV per atom and volumes by 1.5% on average. Its competing phases and elements may have used any of our builds. Put on one zero, their energies agreed within 0.13 meV per atom in nine of ten, but about one magnetic run in fifty ended in another state."}, "notes": ["A learned potential took the relaxation's first steps, and DFT finished it. No distortion of lower symmetry was looked for, except any that an order of spins or orbitals brings, so the crystal may be unstable against one.", "The hull is built from a list of measured and predicted phases of these elements, in the same method. Most of those were relaxed by a learned potential and then loosely by DFT, which in a few left the potential's cell as it was.", "In our tests the cohesive energies of 22 transition metals missed by 0.4 eV per atom on average, and a compound carries its elements' errors in proportion.", "The states at the Fermi level are averaged over about 0.1 eV.", "A label such as Zn1 counts that element's sites, in the structure's order.", "The formation energy is relative to ω-Ti (lower in r²SCAN than its usual form), fcc Pd (ferromagnetic in r²SCAN, unlike the real metal; the moments lower that metal by about 10 meV per Pd atom) and hcp Zn.", "Our list of phases has no other structure of this formula, so none was compared.", "r²SCAN can give a metal moments that are too large, or that the real one lacks, and can choose the wrong order."], "structure": {"cell": {"a": 13.805, "b": 4.011, "c": 5.951, "beta": 104.8}, "sites": [["Ti", "4i", 0.2734, 0, 0.3642], ["Pd", "2a", 0, 0, 0], ["Zn", "4i", 0.09, 0, 0.4508], ["Zn", "4i", 0.1747, 0, 0.8932], ["Zn", "4i", 0.3628, 0, 0.8431], ["Zn", "4i", 0.4642, 0, 0.2797]], "relaxed_in": "r²SCAN", "before_relaxation": {"source": "a calculated one from the Alexandria database", "space_group": "C2/m", "cell": {"a": 14.079, "b": 4.015, "c": 6.035, "beta": 104.91}, "sites": [["Ti", "4i", 0.2732, 0, 0.3582], ["Pd", "2a", 0, 0, 0], ["Zn", "4i", 0.0931, 0, 0.4515], ["Zn", "4i", 0.1743, 0, 0.8951], ["Zn", "4i", 0.3626, 0, 0.8317], ["Zn", "4i", 0.4617, 0, 0.2785]]}}, "values": {"formation_energy_eV_per_atom": -0.208, "energy_above_hull_meV_per_atom": 95, "cohesive_energy_eV_per_atom": 2.5, "band_gap_eV": 0.0, "states_at_fermi_level_per_eV_per_atom": 0.38, "unenhanced_sommerfeld_coefficient_mJ_per_K2_per_mol_of_atoms": 0.88, "density_g_per_cm3": 7.56, "volume_Å3_per_atom": 14.48, "magnetic_order": "antiferromagnetic", "kind_of_order_is_decided_in_this_method": true, "net_moment_μB_per_formula_unit": 0.0, "dimensions_of_bonding": 3, "is_polar": false, "nearest_neighbours_Å": {"Zn–Zn": 2.56, "Pd–Zn": 2.65, "Ti–Zn": 2.71}, "neighbours": {"Ti": "10 Zn at 2.71 to 2.81 Å and 2 Ti at 2.75 Å [cuboctahedron]", "Pd": "12 Zn (4 at 2.65, 4 at 2.73 and 4 at 2.75 Å) [cuboctahedron]", "Zn1": "8 Zn at 2.59 to 2.84 Å, 1 Pd at 2.65 Å and 3 Ti (1 at 2.71 and 2 at 2.78 Å) [cuboctahedron]", "Zn2": "8 Zn at 2.59 to 2.93 Å, 1 Pd at 2.65 Å and 3 Ti (2 at 2.73 and 1 at 2.79 Å) [cuboctahedron]", "Zn3": "7 Zn at 2.62 to 2.84 Å, 2 Pd at 2.75 Å and 3 Ti (1 at 2.80 and 2 at 2.81 Å) [cuboctahedron]", "Zn4": "9 Zn at 2.56 to 2.79 Å, 2 Pd at 2.73 Å and 1 Ti at 2.80 Å [cuboctahedron]"}, "shortest_distances_of_other_pairs_Å": {"Ti–Pd": 3.84}, "lowest_mixture_of_other_formulas": [{"formula": "TiZn2", "space_group": "P6_3/mmc", "share_of_atoms": 0.545, "formation_energy_eV_per_atom": -0.29, "structure_is_from": "the Materials Project"}, {"formula": "Pd2Zn11", "space_group": "I-43m", "share_of_atoms": 0.236, "formation_energy_eV_per_atom": -0.261, "structure_is_by_analogy": true}, {"formula": "PdZn3", "space_group": "I4/mmm", "share_of_atoms": 0.218, "formation_energy_eV_per_atom": -0.376, "structure_is_from": "the Materials Project"}], "energy_above_that_mixture_meV_per_atom": 95}, "run_times": {"relaxation_and_ground_state": ["The learned potential PET-MAD, first guess at the structure, which DFT may not use (11 atoms): 9 s on 4 vCPUs (Intel Xeon).", "r²SCAN single point, 2 runs (11 atoms): 19 s (200 k-points, light settings) and 27 s (72 k-points, spin-polarised) on 4 vCPUs (Intel Xeon).", "r²SCAN single point, 21 runs (spin-polarised): from 9 s (11 atoms, 200 k-points, light settings) to 2.4 min (44 atoms, 72 k-points, light settings) on 16 vCPUs (Intel Xeon), summing to 13 min.", "r²SCAN relaxation, 4 runs (spin-polarised): from 39 s (11 atoms, 240 k-points, 6 steps) to 2.0 min (22 atoms, 320 k-points, 5 steps) on 16 vCPUs (Intel Xeon), summing to 4.7 min.", "r²SCAN single point with band energies (22 atoms, 320 k-points, bands at 236 k-points, spin-polarised): 3.6 min on 16 vCPUs (Intel Xeon).", "Together these used 5.8 vCPU-hours."]}}